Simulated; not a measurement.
{"property": "binding of a point defect to a dislocation", "host": "GaP", "host_structure": "zinc-blende", "dislocation": "90° Shockley partial", "burgers_vector": "1/6⟨112⟩, 2.23 Å long", "line": "⟨110⟩", "glide_plane": "{111}", "core": "P core", "form": "glide set, with the double-period reconstruction", "defect": "C in place of Ga", "series": ["Substitutes for Ga, and its vacancy, at the 90° Shockley partial (P core; double period) in GaP, by defect", "C in place of Ga at the dislocations of GaP, by dislocation"], "definition": "The defect's energy in the perfect crystal less that at its best place found at the core, each over the same cell without it, so that a positive value means attraction. The defect is defined by the atoms added and removed, and may take any shape. The main value has the Fermi level at the middle of each method's own gap, and on each side the charge that HSE06 makes stable there, among those found. The cores' own bands keep their filling. The guest has left its site and is bonded to Ga, as when it changes places with a neighbour, both at the core and in the perfect crystal. No start had the guest and that neighbour far apart, which may be lower still.", "cell": "A periodic cell of 576 atoms, 15.4 Å long along the line, has two straight dislocations of opposite sign, joined by a ribbon of intrinsic stacking fault. Each lies 19 Å from the nearest other, and the cell was strained to cancel its mean stress, except along the line. The two cores are chemically unlike, and can carry opposite charges, which shifts each one's electrostatic potential. One dislocation takes the defect.", "method": "Plane-wave PAW DFT in our DFT code, at 0 K, with no vibrations or spin–orbit coupling. Every run has a cutoff of 330 eV (the middle of its fade, and below the program's default for many elements) and Gaussian smearing of 0.01 eV. r²SCAN relaxed the structures, at its own lattice. The values in HSE06 and a dielectric-dependent r²SCAN hybrid (10.7% exact exchange, which is 1/ε∞ in r²SCAN) are single points on those. Each supercell's energy follows our DFT code's search for lower electronic states, magnetic ones included. The reference is a perfect supercell of 576 atoms with the same length along the line. Forces are under 0.02 eV/Å, at the k-point (¼, ¼, ¼). Charged cells have Kumagai and Oba's correction, with r²SCAN's static permittivity (a mean of 11.4), and the two cells are aligned by the potential at the atoms farthest from the cores. A charge counts only where our own test finds its carriers bound to the defect, and not spread through the cell or along a core. A carrier that only a hybrid's own relaxation would trap is missed.", "search": "At the core the learned potential PET-MAD made 65 relaxations, from unlike sites and from random leaps. At each charge of the main search another learned potential relaxed 45 starts. DFT relaxed 77 structures: the lowest of those and some sites picked for their strain or bonding, and at other charges its own lowest and some with a bond opened, and some in or beside the form in which the clean core traps a pair of carriers, and some in which the guest had changed places with a neighbour, on selected bonds only. The perfect crystal was searched likewise, with 12 in DFT, some from such a change of places.", "known_errors": "This kind of calculation missed its small check against measurements. In Si, r²SCAN binds neutral O 44% and neutral B 90% more strongly than measured, and neutral Au 53% more weakly, though measurements average over sites. A weaker check of sites, mostly against images of nitride alloys, passed with 9 of 10: in eight cases in GaN, AlN and diamond (four from one experiment) r²SCAN puts the solute on the observed side of the core, as its size alone would, and in GaN it picks the dislocation that gathers more Al, but not the one that gathers more Mg. Binding energies in other hosts, and the charge levels, are unchecked. In 15 repeats, a cell with 1.8 times the atoms changed r²SCAN's binding by 0.025 eV (3%) on average, and by up to 0.08 eV (20%) for a charged dopant in GaAs. In 5, a longer line changed it by 0.016 eV (1%) on average. In 29 random cases, two searches from different seeds, one twice as wide and neither with exchanges of atoms, gave main values within 0.05 eV in 25. For a vacancy and an interstitial in SiC they differed by 0.6 and 0.7 eV (19 and 66%). In 6 cases the energy at some charge differed by over 0.1 eV, so the other charges and the levels are less sure. On 67 bindings in 14 semiconductors, r²SCAN in VASP differed by 0.024 eV (2%) on average, and at most by 0.18 eV (43%), for Cu in InP. That leaves out five in which VASP ended in another spin state, and those in which it gave no value. In 58 tests of r²SCAN, PBEsol and RPBE on small cells, these settings gave forces within 0.5% of those at 600 eV with the default cores.", "doubts": ["A charged defect's binding here includes the electrostatic potential of a charged line, which depends on the distance to the other core, and in a real crystal on its screening.", "Some of these results are doubtful; see the notes after them."], "charge": {"at_the_core": -1, "in_the_perfect_crystal": 1}, "binding_energy_eV": {"r²SCAN": 1.74, "HSE06": 1.58, "dielectric-dependent r²SCAN hybrid": 1.72}, "agreement": "All find attraction. They span 0.16 eV, or 10% of their mean size.", "by_charge": {"+1": {"r²SCAN at the core": "1 P + 3 Ga at 1.78–2.13 Å, 0.0 μB", "r²SCAN in the perfect crystal": "1 P + 3 Ga at 1.82–2.14 Å, 0.0 μB", "binding_eV": {"r²SCAN": 0.72, "HSE06": 0.74}}, "0": {"r²SCAN at the core": "1 P + 3 Ga at 1.80–2.09 Å, 1.0 μB", "r²SCAN in the perfect crystal": "1 P + 3 Ga at 1.83–2.12 Å, 1.0 μB", "binding_eV": {"r²SCAN": 1.31}}, "−1": {"r²SCAN at the core": "1 P + 3 Ga at 1.83–2.05 Å, 0.0 μB", "r²SCAN in the perfect crystal": "3 P at 1.82–1.83 Å, 0.0 μB", "binding_eV": {"r²SCAN": 2.2, "HSE06": 2.26}}, "−2": {"r²SCAN at the core": "1 P + 3 Ga at 1.83–2.06 Å, 1.0 μB, but not stable while the clean core is neutral, so the core itself may hold these carriers", "r²SCAN in the perfect crystal": "not calculated"}, "−3": {"r²SCAN at the core": "4 P at 1.92–1.98 Å, 0.0 μB, but not stable while the clean core is neutral, so the core itself may hold these carriers", "r²SCAN in the perfect crystal": "not calculated"}}, "charge_levels": {"about": "Transitions between the charges that count, in eV above the perfect crystal's valence edge, so with no shallow, hydrogen-like ones. HSE06 has only the charges that r²SCAN makes stable, or nearly so, in or near its gap, at the core or in the crystal. The core's are given only within the window in which the clean core stays neutral, as judged by the clean array's bands and by opening a bond to trap two carriers. Here it's narrowed by a deeper trap, which separate runs found by relaxing a guest's charged form without the guest.", "r²SCAN": {"crystal's_gap": 1.85, "in_the_perfect_crystal": {"+1/0": 1.11, "0/−1": 1.2}, "window": [0.45, 0.92], "at_the_core": "none found", "binding_eV_with_the_Fermi_level_at_the_window's_ends": [0.8, 1.74]}, "HSE06": {"crystal's_gap": 2.23, "in_the_perfect_crystal": {"+1/−1": 1.46}, "window": [0.52, 1.25], "at_the_core": {"+1/−1": 0.7}, "binding_eV_with_the_Fermi_level_at_the_window's_ends": [0.74, 1.85]}}, "by_place": {"about": "r²SCAN's binding at each unlike place that it relaxed, with the charge +1 there and in the perfect crystal. It leaves out 6 where the defect didn't hold that charge or the other dislocation changed, which may be lower. In the crystal the guest has changed places with a neighbour, so a place where it has kept its site is omitted, unless that is the best. Where the guest has left its site, x and y are its own, and the volume is that site's.", "columns": ["x from the core's middle (Å)", "y", "the clean site's volume (% over the crystal's)", "nearest atoms", "binding (eV)"], "rows": [[-2.2, -3.4, -3.6, "1 P + 3 Ga at 1.78–2.13 Å", 0.72], [1.2, -3.6, -2.9, "1 P + 3 Ga at 1.81–2.12 Å", 0.67], [-1.9, -3.4, -0.4, "1 P + 3 Ga at 1.77–2.11 Å", 0.58], [-2.2, -3.4, -2.1, "1 P + 3 Ga at 1.79–2.10 Å", 0.48]]}, "structures_in_r²SCAN": {"about": "Of the main states. Atoms are given in Å from the guest, with z along the line, and at the core y normal to {111}. The crystal's nearest neighbours are 2.36 Å apart. A Löwdin charge depends on its basis, and suits only a comparison of the two places.", "clean_core": {"period_ang": 7.71, "in_7.71_ang_of_line": {"rings_of_3_4_5_or_7_atoms": {"5": 4, "7": 8}, "atoms_without_their_four_usual_neighbours": {"P bonded to 3 Ga and 1 P": 4}}, "shortest_and_longest_bonds_ang": {"Ga–P": [2.29, 2.49], "P–P": [2.25, 2.25]}, "least_and_greatest_bond_angle_deg": [93, 133]}, "at_the_core": {"ang_from_the_core's_middle": 3.8, "side": "the extra half-plane's (compressed)", "clean_site's_Voronoi_volume_percent_over_the_crystal's": -0.4, "clean_site's_neighbours": {"P": 4}, "electron's_potential_energy_at_the_clean_site_over_the_far_atoms'_eV": -0.33, "nearest_atoms": "1 P + 3 Ga at 1.83–2.05 Å", "ang_off_its_site": 2.5, "host_atoms_that_moved_over_0.3_bonds": 1, "Lowdin_charge_e": -0.77, "moment_added_to_the_cell_muB": 0.0, "charge_correction_eV": 0.06, "shape": "The guest has left its site and is bonded to Ga, as when it changes places with a neighbour. The clean site is the one that it has left.", "atoms": ["C 0.00 0.00 0.00", "P -0.78 0.88 1.40", "Ga 0.03 -1.99 -0.13", "Ga 1.88 0.80 -0.16", "Ga -0.84 0.84 -1.67", "P -2.96 0.23 1.68", "P -0.40 3.22 -1.27", "P -0.07 0.20 3.53", "P 1.11 -2.90 1.75", "P -2.13 -2.89 -0.20", "P 3.18 0.25 1.72", "P 1.67 3.19 -0.43", "P 1.10 -2.90 -2.05", "P -3.11 0.28 -2.08", "P 3.15 0.22 -2.08", "P -0.03 0.17 -3.83", "Ga -3.21 -2.12 1.71"]}, "in_the_perfect_crystal": {"nearest_atoms": "1 P + 3 Ga at 1.82–2.14 Å", "ang_off_its_site": 2.14, "host_atoms_that_moved_over_0.3_bonds": 1, "Lowdin_charge_e": -0.74, "moment_added_to_the_cell_muB": 0.0, "charge_correction_eV": 0.07, "shape": "The guest has left its site and is bonded to Ga, as when it changes places with a neighbour.", "atoms": ["C 0.00 0.00 0.00", "P 0.00 -1.81 0.00", "Ga 1.96 0.84 0.00", "Ga -0.98 0.84 -1.70", "Ga -0.98 0.84 1.70", "P -2.07 -2.80 0.00", "P 1.04 -2.80 1.80", "P 1.04 -2.80 -1.80", "P -3.28 0.24 -1.90", "P 3.28 0.24 -1.90", "P -3.28 0.24 1.90", "P 3.28 0.24 1.90", "P 0.00 0.24 -3.80", "P 0.00 0.24 3.80", "P -1.08 3.25 1.88", "P -1.08 3.25 -1.88", "P 2.17 3.25 0.00"]}}, "notes_on_the_results": {"doubts": ["In r²SCAN the clean cell would itself take up charge at that Fermi level, so the neutral line isn't the true reference there."]}, "run_times": ["r²SCAN relaxation of the host alone in the dipole's cell, with a search for lower electronic states, in our DFT code (576 atoms): 44 s on one H200.", "a search of a defect's sites and shapes, with the learned potential PET-MAD, 2 runs (576 atoms): 317 to 341 s each on 16 vCPUs (AMD EPYC 9755).", "r²SCAN relaxation of the defect in the dipole's cell, with a search for lower electronic states, in our DFT code, 77 runs (576 atoms): 44 to 363 s each on one H100.", "relaxations with a learned potential, and not DFT, 9 runs (576 atoms): 5 to 12 s each on one shared H100.", "r²SCAN relaxation of the host after the guest has left, in the dipole's cell, with a search for lower electronic states, in our DFT code, 6 runs (576 atoms): 48 to 79 s each on one H100.", "HSE06 single point of the defect in the dipole's cell, with a search for lower electronic states, in our DFT code, 3 runs (576 atoms): 88 to 94 s each on one H100.", "HSE06 single point of the host alone in the dipole's cell, with a search for lower electronic states, in our DFT code (576 atoms): 79 s on one H200.", "r²SCAN relaxation of carriers that the clean core traps, in the dipole's cell, with a search for lower electronic states, in our DFT code, 2 runs (576 atoms): 50 to 233 s each on one H100.", "HSE06 single point of carriers that the clean core traps, in the dipole's cell, with a search for lower electronic states, in our DFT code (576 atoms): 93 s on one H100.", "dielectric-dependent r²SCAN hybrid single point of the defect in the dipole's cell, with a search for lower electronic states, in our DFT code (576 atoms): 115 s on one H100.", "dielectric-dependent r²SCAN hybrid single point of the host alone in the dipole's cell, with a search for lower electronic states, in our DFT code (576 atoms): 105 s on one H200.", "r²SCAN relaxation of the host alone in the perfect supercell, with a search for lower electronic states, in our DFT code (576 atoms): 35 s on one H200.", "r²SCAN relaxation of the defect in the perfect supercell, with a search for lower electronic states, in our DFT code, 12 runs (576 atoms): 42 to 150 s each on one H100.", "HSE06 single point of the defect in the perfect supercell, with a search for lower electronic states, in our DFT code, 3 runs (576 atoms): 86 to 100 s each on one H100.", "HSE06 single point of the host alone in the perfect supercell, with a search for lower electronic states, in our DFT code (576 atoms): 79 s on one H200.", "dielectric-dependent r²SCAN hybrid single point of the defect in the perfect supercell, with a search for lower electronic states, in our DFT code (576 atoms): 120 s on one H100.", "dielectric-dependent r²SCAN hybrid single point of the host alone in the perfect supercell, with a search for lower electronic states, in our DFT code (576 atoms): 112 s on one H200."]}